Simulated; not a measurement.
{"formula": "Ba2MgF6", "space_group": "P-3m1", "property": "band gap under pressure", "method": {"name": "r²SCAN, from cells of slightly less and more volume with the shape and atoms relaxed, at 0 K", "program": "dft", "known_error": "In our tests of r²SCAN on nine mostly stiff crystals without moments, the gap's dE/d ln V was on average 1.0 eV from the measured one and its dE/dP 7 meV per GPa, though a soft crystal's error per GPa can be many times that."}, "notes": ["The remaining notes are on the crystal's structure and ground state.", "The gap of a halide in r²SCAN is typically 25 to 35% too narrow, by our tests."], "structure": {"cell": {"a": 5.747, "c": 4.491}, "sites": [["Ba", "2d", "1/3", "2/3", 0.2716], ["Mg", "1a", 0, 0, 0], ["F", "6i", 0.1696, 0.8304, 0.7684]], "relaxed_in": "r²SCAN", "starting_structure": "a calculated one from the Open Quantum Materials Database"}, "values": {"gap_slope_with_pressure_meV_per_GPa": 36.2, "gap_slope_with_log_volume_eV": -2.87, "least_direct_gap_slope_with_log_volume_eV": -3.84, "hydrostatic_bulk_modulus_GPa": 79.5}, "ground_state": {"method": "r²SCAN", "program": "dft", "energy_above_hull_meV_per_atom": 7, "band_gap_eV": 8.22, "magnetic_order": "none"}, "notes_on_the_results": {"notes": ["With 2% less and more volume (steps of 0.02 in ln V), and the shape and atoms relaxed, the pressure changes by +1.67 and −1.51 GPa, which is a bulk modulus of 79.5 GPa. Each 1% of volume changes a by 0.34% and c by 0.32%.", "The r²SCAN gap changes by +57 meV when squeezed and by −58 meV when stretched, so dE/d ln V is −2.87 eV and dE/dP is 36.2 meV per GPa.", "The least direct gap changes by +76 meV when squeezed and by −77 meV when stretched, so its dE/d ln V is −3.84 eV and its dE/dP is 48.3 meV per GPa."]}, "run_times": {"this_property": ["r²SCAN relaxation in a fixed cell, 5 runs (9 atoms, 432 k-points): from 5 s (1 step) to 11 s (4 steps) on 16 vCPUs (AMD EPYC), summing to 36 s.", "r²SCAN single point with band energies, 3 runs (9 atoms, 80 k-points, bands at 60 k-points): 10 s each on 4 vCPUs (AMD EPYC), summing to 30 s.", "Together these used 12 vCPU-minutes."]}}